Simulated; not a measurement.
{"formula": "Ti5MoNi4", "space_group": "P4/mmm", "property": "relaxed structure and formation energy", "method": {"name": "r²SCAN", "program": "dft", "known_error": "On magnetic metals in our tests, it missed measured formation enthalpies by 0.08 eV per atom and volumes by 2% on average. Its competing phases and elements may have used any of our builds. Put on one zero, their energies agreed within 0.13 meV per atom in nine of ten, but about one magnetic run in fifty ended in another state."}, "notes": ["A learned potential took the relaxation's first steps, and DFT finished it. No distortion of lower symmetry was looked for, except any that an order of spins or orbitals brings, so the crystal may be unstable against one.", "The hull is built from a list of measured and predicted phases of these elements, in the same method. Most of those were relaxed by a learned potential and then loosely by DFT, which in a few left the potential's cell as it was.", "In our tests the cohesive energies of 22 transition metals missed by 0.4 eV per atom on average, and a compound carries its elements' errors in proportion.", "The states at the Fermi level are averaged over about 0.1 eV.", "A label such as Ti1 counts that element's sites, in the structure's order.", "The formation energy is relative to ω-Ti (lower in r²SCAN than its usual form), bcc Mo and ferromagnetic fcc Ni.", "Our list of phases has no other structure of this formula, so none was compared.", "r²SCAN can give a metal moments that are too large, or that the real one lacks, and can choose the wrong order."], "values": {"formation_energy_eV_per_atom": -0.297, "energy_above_hull_meV_per_atom": 54, "cohesive_energy_eV_per_atom": 5.06, "band_gap_eV": 0.0, "states_at_fermi_level_per_eV_per_atom": 0.9, "unenhanced_sommerfeld_coefficient_mJ_per_K2_per_mol_of_atoms": 2.11, "density_g_per_cm3": 6.82, "volume_Å3_per_atom": 13.88, "magnetic_order": "antiferromagnetic", "kind_of_order_is_decided_in_this_method": true, "net_moment_μB_per_formula_unit": 0.0, "dimensions_of_bonding": 3, "is_polar": false, "nearest_neighbours_Å": {"Ti–Ni": 2.58, "Ti–Mo": 2.66}, "neighbours": {"Ti1": "8 Ni at 2.61 Å and 6 Ti (2 at 2.83 and 4 at 3.09 Å)", "Ti2": "8 Ni (4 at 2.58 and 4 at 2.60 Å) and 6 Ti (1 at 2.83, 1 at 2.92 and 4 at 3.09 Å)", "Ti3": "4 Mo at 2.66 Å, 4 Ni at 2.68 Å and 6 Ti (1 at 2.92, 1 at 3.01 and 4 at 3.09 Å)", "Mo": "8 Ti at 2.66 Å, 2 Ni at 3.06 Å and 4 Mo at 3.09 Å", "Ni1": "8 Ti (4 at 2.60 and 4 at 2.61 Å) and 2 Ni at 2.77 and 2.84 Å", "Ni2": "8 Ti (4 at 2.58 and 4 at 2.68 Å), 1 Ni at 2.77 Å and 1 Mo at 3.06 Å"}, "lowest_mixture_of_other_formulas": [{"formula": "TiNi", "space_group": "Cmcm", "share_of_atoms": 0.6, "formation_energy_eV_per_atom": -0.4, "structure_is_from": "the Materials Project"}, {"formula": "Ti2MoNi", "space_group": "Fm-3m", "share_of_atoms": 0.4, "formation_energy_eV_per_atom": -0.278, "structure_is_from": "the Materials Project"}], "energy_above_that_mixture_meV_per_atom": 54}, "structure": {"cell": {"a": 3.093, "c": 14.502}, "sites": [["Ti", "1a", 0, 0, 0], ["Ti", "2g", 0, 0, 0.1951], ["Ti", "2g", 0, 0, 0.3961], ["Mo", "1d", 0.5, 0.5, 0.5], ["Ni", "2h", 0.5, 0.5, 0.0978], ["Ni", "2h", 0.5, 0.5, 0.2891]], "relaxed_in": "r²SCAN", "before_relaxation": {"source": "a calculated one from the Alexandria database", "space_group": "P4/mmm", "cell": {"a": 3.126, "c": 14.426}, "sites": [["Ti", "1a", 0, 0, 0], ["Ti", "2g", 0, 0, 0.1935], ["Ti", "2g", 0, 0, 0.3951], ["Mo", "1d", 0.5, 0.5, 0.5], ["Ni", "2h", 0.5, 0.5, 0.097], ["Ni", "2h", 0.5, 0.5, 0.2883]]}}, "run_times": {"relaxation_and_ground_state": ["The learned potential PET-OMat, first guess at the structure, which DFT may not use (10 atoms): 11 s on 4 vCPUs (AMD EPYC).", "r²SCAN single point, 21 runs: from 12 s (10 atoms, 256 k-points, light settings) to 67 s (20 atoms, 128 k-points, spin-polarised, light settings) on 4 vCPUs (AMD EPYC), summing to 13 min.", "r²SCAN single point, 14 runs (spin-polarised): from 12 s (10 atoms, 676 k-points) to 49 s (20 atoms, 128 k-points, light settings) on 16 vCPUs (AMD EPYC), summing to 6.5 min.", "r²SCAN relaxation, 2 runs (spin-polarised): 26 s (10 atoms, 288 k-points, 9 steps) and 32 s (20 atoms, 144 k-points, 6 steps) on 16 vCPUs (AMD EPYC).", "r²SCAN single point with band energies (20 atoms, 324 k-points, bands at 102 k-points, spin-polarised): 51 s on 16 vCPUs (AMD EPYC).", "Together these used 3.1 vCPU-hours."]}}